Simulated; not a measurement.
{"formula": "SnO2Se2Cl8", "space_group": "C2/c", "property": "Bader charges", "method": {"name": "r²SCAN+rVV10, with Bader's analysis of the density", "program": "our DFT code", "known_error": "In our tests on over 100 crystals, our DFT code's and VASP's mean charges of an element differed by 0.01 e in the median, and by about 0.3 e at most, in perchlorates, where our DFT code's match a calculation with all the electrons."}, "notes": ["Sites are numbered by element in the order of the structure's list, and are given only where an element's atoms differ by 0.05 e or more.", "A Bader charge is not an oxidation state: in a salt it's usually smaller, and in an alloy it also counts how the atoms share the space.", "Our own script averages the atoms' charges, and gives any maximum of the density on a bond between two like atoms of a non-metal or metalloid to those atoms.", "The values leave out spin–orbit coupling.", "The remaining notes are on the crystal's structure and ground state.", "In a crystal of molecules, the gap in r²SCAN+rVV10 was typically 35 to 45% narrower than by G₀W₀ in our tests."], "structure": {"cell": {"a": 9.008, "b": 9.114, "c": 16.204, "beta": 94.36}, "sites": [["Sn", "4e", 0, 0.1966, 0.25], ["O", "8f", 0.0001, 0.0169, 0.3371], ["Se", "8f", 0.1597, 0.0666, 0.8684], ["Cl", "8f", 0.0102, 0.366, 0.3617], ["Cl", "8f", 0.0661, 0.2488, 0.9329], ["Cl", "8f", 0.2378, 0.0606, 0.4772], ["Cl", "8f", 0.2681, 0.1631, 0.2578]], "relaxed_in": "r²SCAN+rVV10", "starting_structure": "a calculated one from the Materials Project"}, "values": {"mean_charges_e": {"Sn": 2.28, "O": -1.07, "Se": 1.64, "Cl": -0.43}, "charges_of_unlike_sites_e": {"Cl1": -0.57, "Cl2": -0.28, "Cl3": -0.28, "Cl4": -0.57}, "mean_basin_volumes_Å3": {"Sn": 11.8, "O": 16.4, "Se": 15.8, "Cl": 31.2}}, "ground_state": {"method": "r²SCAN+rVV10", "program": "our DFT code", "energy_above_hull_meV_per_atom": 0, "magnetic_order": "none"}, "run_times": {"this_property": ["Our DFT code, r²SCAN+rVV10 single point with Bader charges (26 atoms, 72 k-points): 25 s on 16 vCPUs (AMD EPYC)."]}}